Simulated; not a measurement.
{"formula": "NaAl11O17", "space_group": "P6_3/mmc", "property": "relaxed structure and ground state", "method": {"name": "optB86b-vdW", "program": "VASP 6.6.1", "in_general": "The crystal is relaxed with density functional theory in VASP, a plane-wave PAW code, using optB86b-vdW, a nonlocal van der Waals functional, with spin. DFT starts from a learned potential's guess (PET-MAD or PET-OMat) where that lies near the starting structure, and from the starting structure too where the guess goes far. A few collinear magnetic orders are tried wherever a moment survives, and the relaxation keeps the starting symmetry unless such an order lowers it. All this is at 0 K, for perfectly ordered crystals, without zero-point energy, spin–orbit coupling or a Hubbard U. VASP gives the energies, forces and stresses, and our own optimiser moves the atoms and the cell, with the stress corrected for the finite cutoff.", "caveats": ["Real β-alumina has extra Na and O, disordered in its conducting planes. This is the ideal NaAl₁₁O₁₇."]}, "structure": {"cell": {"a": 5.63, "c": 22.694}, "sites": [["Na", "2c", "1/3", "2/3", 0.25], ["Al", "2a", 0, 0, 0], ["Al", "4f", "1/3", "2/3", 0.5249], ["Al", "4f", "1/3", "2/3", 0.6754], ["Al", "12k", 0.1674, 0.3348, 0.1068], ["O", "2d", "1/3", "2/3", 0.75], ["O", "4e", 0, 0, 0.1418], ["O", "4f", "1/3", "2/3", 0.0554], ["O", "12k", 0.157, 0.314, 0.5499], ["O", "12k", 0.4966, 0.9932, 0.146]], "relaxed_in": "optB86b-vdW", "starting_structure": "a calculated one from the Materials Project", "before_relaxation": {"space_group": "P6_3/mmc", "cell": {"a": 5.591, "c": 22.546}, "sites": [["Na", "2c", "1/3", "2/3", 0.25], ["Al", "2a", 0, 0, 0], ["Al", "4f", "1/3", "2/3", 0.525], ["Al", "4f", "1/3", "2/3", 0.6754], ["Al", "12k", 0.1675, 0.335, 0.1068], ["O", "2d", "1/3", "2/3", 0.75], ["O", "4e", 0, 0, 0.1415], ["O", "4f", "1/3", "2/3", 0.0554], ["O", "12k", 0.1571, 0.3142, 0.5499], ["O", "12k", 0.4968, 0.9936, 0.1459]]}}, "values": {"volume_Å3_per_atom": 10.74, "density_g_per_cm3": 3.16, "formation_energy_eV_per_atom": -3.136, "band_gap_eV": 4.57, "least_direct_gap_eV": 4.57, "magnetic_order": "none"}, "notes_on_the_results": {"notes": ["Relaxed NaAl₁₁O₁₇: space group P6_3/mmc, 58 atoms in the primitive cell, 10.74 Å³ per atom, 3.16 g/cm³", "Neighbours: Na has 9 O (6 at 2.85 and 3 at 3.25 Å). Al1 and Al4 have 6 O at 1.81 to 2.04 Å [AlO₆ octahedron, uneven bonds, angles 81 to 101°]. Al2 has 4 O (3 at 1.81 and 1 at 1.82 Å) [AlO₄ tetrahedron]. Al3 has 4 O (1 at 1.69 and 3 at 1.79 Å) [AlO₄ tetrahedron]. O1 has 2 Al at 1.69 Å (180° apart) and 3 Na at 3.25 Å. O2 has 3 Al at 1.81 Å. O3 and O4 have 4 Al at 1.81 to 2.04 Å. O5 has 3 Al (1 at 1.79 and 2 at 1.84 Å) and 1 Na at 2.85 Å. The shortest Al–Al distance is 2.80 Å and Na–Al 3.63 Å.", "Formation energy: −3.136 eV per atom, from bcc Na (space group Im-3m), fcc Al (space group Fm-3m) and O₂ molecules.", "Magnetism: no moments survive from a start with parallel spins.", "Band gap (optB86b-vdW): 4.57 eV, direct, at Γ."]}, "run_times": {"this_calculation": ["The learned potential PET-MAD, first guess at the structure, which DFT may not use (58 atoms): 25 s on 4 vCPUs (AMD EPYC).", "VASP, optB86b-vdW single point (58 atoms, 16 k-points, spin-polarised, light settings): 3.1 min on 32 vCPUs (AMD EPYC).", "The learned potential PET-OMat, finite-difference Hessian to precondition DFT's relaxation, 2 runs (58 atoms): 13 to 18 s each on 4 vCPUs (AMD EPYC).", "VASP, optB86b-vdW relaxation, 2 runs (58 atoms): 8.1 min (16 k-points, 4 steps) and 16 min (54 k-points, 3 steps) on 32 vCPUs.", "VASP, optB86b-vdW single point with band energies, 2 runs (58 atoms, 16 k-points): 2.4 min (bands at 7 k-points) and 7.3 min (bands at 31 k-points) on 32 vCPUs.", "Together these used 20 vCPU-hours."]}}